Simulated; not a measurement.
{"formula": "Hf3Zr4P8", "space_group": "C2/m", "property": "electric field gradients and quadrupole couplings", "method": {"name": "r²SCAN", "program": "dft", "known_error": "In our tests on 74 crystals, 83 quadrupole couplings of various elements lay typically 10% from the measured ones, and within 25% four times in five, though small ones can be far off."}, "notes": ["The gradients are for atoms at rest. Vzz is the tensor's principal value of largest size. A coupling is the size of eQVzz/h, for the isotope's tabulated quadrupole moment Q (Stone, IAEA, INDC(NDS)-0833, 2021). A site's number counts its element's sites in the structure's order.", "Spin–orbit coupling is left out, which can move the gradients at and beside Hf. In our tests it moved some heavy elements' by next to nothing, and Bi's in Bi₂Se₃ by over half."], "caution": "Some of these results are doubtful; see the notes after them.", "values": {"sites": {"Hf1": {"Vzz_1e21_V_per_m2": -6.72, "asymmetry": 0.8, "Vzz_axis": "at 39° to its shortest bond (to P)", "isotope": "177Hf", "quadrupole_coupling_size_MHz": 547, "highest_NQR_line_MHz": 109}, "Hf2": {"Vzz_1e21_V_per_m2": -5.67, "asymmetry": 0.59, "Vzz_axis": "at 37° to its shortest bond (to P)", "isotope": "177Hf", "quadrupole_coupling_size_MHz": 462, "highest_NQR_line_MHz": 95.4}, "Zr1": {"Vzz_1e21_V_per_m2": -2.49, "asymmetry": 0.77, "isotope": "91Zr", "quadrupole_coupling_size_MHz": 10.6, "highest_NQR_line_MHz": 2.91}, "Zr2": {"Vzz_1e21_V_per_m2": null}, "Zr3": {"Vzz_1e21_V_per_m2": -2.4, "asymmetry": 0.58, "isotope": "91Zr", "quadrupole_coupling_size_MHz": 10.2, "highest_NQR_line_MHz": 2.9}, "P1": {"Vzz_1e21_V_per_m2": null}, "P2": {"Vzz_1e21_V_per_m2": 1.12, "asymmetry": 0.36}, "P3": {"Vzz_1e21_V_per_m2": 1.17, "asymmetry": 0.0}, "P4": {"Vzz_1e21_V_per_m2": 0.92, "asymmetry": 0.45}}}, "structure": {"cell": {"a": 10.474, "b": 10.502, "c": 7.406, "beta": 134.97}, "sites": [["Hf", "2a", 0, 0, 0], ["Hf", "4f", 0.25, 0.25, 0.5], ["Zr", "2b", 0, 0.5, 0], ["Zr", "2c", 0, 0, 0.5], ["Zr", "4e", 0.25, 0.25, 0], ["P", "4g", 0, 0.2487, 0], ["P", "4h", 0, 0.2547, 0.5], ["P", "4i", 0.2533, 0, 0.0094], ["P", "4i", 0.2536, 0, 0.4972]], "relaxed_in": "r²SCAN", "starting_structure": "a calculated one from the Alexandria database"}, "ground_state": {"method": "r²SCAN", "program": "dft", "energy_above_hull_meV_per_atom": 49, "magnetic_order": "none"}, "notes_on_the_results": {"notes": ["In 10²¹ V/m², Vzz comes out as −0.33 (asymmetry 0.53) at Zr2 and −0.27 (asymmetry 0.45) at P1. That isn't given as a value, since it changes much with the k-points.", "At Zr1, Zr3, P2, P3 and P4, a coarser mesh of k-points may change the gradient by up to a quarter, or by 0.04 × 10²¹ V/m² where it is small.", "Where the asymmetry is near 1, Vzz's sign and axis say little."]}, "run_times": {"this_property": ["r²SCAN single point with electric field gradients, 2 runs (15 atoms): 9 s (300 k-points) and 20 s (9×9×9 k-mesh) on 16 vCPUs (AMD EPYC)."]}}